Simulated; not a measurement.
{"step": "Zn(C2H5)* + WOF4* → Zn(C2H5)F* + WOF3*", "face": "W(110)", "about": "Part of a network of reactions for the thermal atomic layer deposition of W on itself. The slab was cut from the crystal at rev-vdW-DF2's lattice (a = 3.172 Å), and is 6.7 Å thick, with its lowest 50% of atoms held. In rev-vdW-DF2's tests of this slab with Cl, CO and an adatom, a finer k-mesh than the energies' moved an energy of adsorption by up to 0.04 eV (2.1%), a wider cell (where the site was the same) by 0.010 eV (0.5%), and more held layers by 0.02 eV (0.8%), where the percentages are of those energies' mean size.", "method": "Plane-wave PAW DFT in our DFT code. rev-vdW-DF2 made the structures and vibrations, from starts that learned potentials proposed, and r²SCAN+rVV10, optB88-vdW and RPBE are single points on those structures. optB88-vdW is close kin to rev-vdW-DF2, so their agreement shows little, and RPBE has no dispersion, so it binds large fragments too weakly. A star marks what is adsorbed. Each fragment is alone in its cell on a clean face, where a film that grows is crowded and rough. Energies are electronic, with no zero-point energy unless they say so. The slab is W64, with its lowest 32 atoms held, in a cell of 1.14 nm² by 25 Å, with a dipole correction. Its k-mesh is 3×3 for structures and 3×3 for energies, which are extrapolated from a Gaussian smearing of 0.2 eV. Each energy had a search for lower electronic states. rev-vdW-DF2's also tested for a magnet, and the other methods have spin only where it found one. Wavenumbers are with the slab held still, so by the reduced mass the stretch of a bond to one of its atoms is too low, by up to about half where that atom is much the lighter. Reactants and products are each at their lowest found, and apart, from runs that aren't among those timed here. For a metal complex that any cycle doses, a whole silane, H2, O2, O3 and N2O, that is only among the forms in which it lands from the gas. Atoms count as bonded within 1.22 times the sum of their covalent radii plus 0.1 Å, and hollows of different stacking aren't told apart.", "search": "The learned potential PET-MAD began 36 scans and 80 guesses with the bonds half made, and refined the lowest, which it also tried at 24 other places. Another learned potential climbed from 32 copies of the lowest tops. DFT tried 2 of the lowest paths, and a lower one may exist. Moves between sites and conformers are taken to be faster than the step. One calculator jumped between all these structures, which is the likely cause of any warning on its trajectory's energy.", "known_errors": ["Against 15 barriers of small molecules on Ru, Rh, Ir and NiAl, derived from measurements (three are those of functionals that match molecular beams, one of them RPBE), the mean absolute error was 0.41 eV (46% of the mean size) in rev-vdW-DF2, 0.50 (55%) in r²SCAN+rVV10, 0.35 (39%) in optB88-vdW and 0.16 (18%) in RPBE. On average rev-vdW-DF2 put the 7 from the gas 0.56 eV (77%) too low, the 5 splittings on the surface 0.29 eV (31%) too low and the 3 recombinations 0.28 eV (22%) too high. In rev-vdW-DF2, 29 differences between them of over 0.2 eV (0.87 on average) were 58% off, and 86% had the right sign. So rev-vdW-DF2 missed our pass mark (0.2 eV and 25%, with differences under 50% off and 85% right in sign). RPBE met it. Trends between faces are barely tested. No measured case had a halogen, a precursor or a large ligand, or was on Mo or a silicide.", "In all 26 whole reactions that were checked against tabulated enthalpies (of metal halides, carbonyls and RuO₄), all four methods put the way from the gaseous precursor to the film too far uphill, by a mean 1.6 to 1.9 eV a molecule (47% to 57% of the mean size). Their spread doesn't show this error, and how it's shared among the steps is unknown.", "A random 162 steps were searched again on PET-MAD alone, about three times as hard and from another seed. In rev-vdW-DF2 its top was over 0.1 eV lower (about 14% of a typical barrier) in 24, and that much higher in 11. Only 10 of the lower ones were converged saddles that lead to the products, and those were at most 0.5 eV lower.", "As a test of the program alone, VASP made r²SCAN+rVV10 single points on the same structures for 1099 steps of smaller fragments without spin. Its barriers differed from our DFT code's by a mean 0.004 eV (0.6% of their mean size), and by at most 0.03."], "outcome": "On the lowest proposed path DFT couldn't converge this step's saddle, so the barrier is only an estimate, which may be too high or too low. The top is no stationary point: DFT relaxed it with its reacting coordinates held where PET-MAD's path was highest, and with springs on any other bond within the adsorbate that was about to part. Its distances from the slab were held too, as a first relaxation slid away from that point or was otherwise unsound. ", "reaction_energy_eV": {"rev-vdW-DF2": -0.59, "r²SCAN+rVV10": -0.6, "optB88-vdW": -0.61, "RPBE": -0.69, "range": "0.10 eV, 16% of their mean size (0.02 eV without RPBE)", "signs": "agree"}, "in_rev-vdW-DF2": {"apart": {"Zn(C2H5)*": "Zn to 3 W", "WOF4*": "W to 4 W; F to 1 W (×3); O to 1 W", "WOF3*": "W to 4 W; F to 1 W (×2); O to 1 W", "Zn(C2H5)F*": "Zn to 3 W; F to 1 W"}, "at_the_top": {"bonds_to_the_slab_Å": {"Zn1–W(s)": [2.7, 2.79, 2.88], "W9–W(s)": [2.61, 2.66, 3.06], "F11–W(s)": [2.05], "F12–W(s)": [2.29], "F13–W(s)": [2.21], "O14–W(s)": [2.06]}, "own_bonds_Å": {"Zn1–C2": 1.95, "C2–C5": 1.52, "W9–F10": 1.93, "W9–F11": 2.44, "W9–F12": 1.98, "W9–F13": 1.99, "W9–O14": 1.89}, "bader_charge_e": -1.53, "bader_charges_e": {"Zn1": 0.4, "C2": -0.26, "C5": 0.04, "W9": 1.99, "F10": -0.63, "F11": -0.71, "F12": -0.67, "F13": -0.67, "O14": -1.02}, "work_function_eV": {"clean": 5.02, "with_it": 5.42}, "d_band_centre_of_the_bonded_atoms_when_clean_eV": 0.0, "largest_move_of_a_slab_atom_Å": 0.17, "wavenumbers_cm-1": "73i 27i 22 32 46 48 70 83 104 122 130 136 153 164 213 219 227 249 263 290 397 424 488 499 511 587 589 606 889 929 1001 1121 1206 1365 1395 1443 1444 2923 2930 2974 2977 2999", "structure_Å": "Zn1 0.00 0.00 2.27; C2 0.05 0.21 4.21; H3 0.84 -0.47 4.55; H4 -0.92 -0.21 4.54; C5 0.26 1.63 4.72; H6 0.26 1.66 5.82; H7 1.22 2.05 4.39; H8 -0.53 2.32 4.38; W9 -1.21 -4.66 2.16; F10 -1.24 -4.41 4.07; F11 -0.59 -2.30 2.13; F12 -1.47 -6.60 2.42; F13 0.76 -4.48 2.24; O14 -2.75 -3.63 1.81; W(s) -0.54 -1.85 0.13; W(s) -1.47 0.74 0.02; W(s) 1.27 0.75 0.02; W(s) 0.39 -4.43 0.06; W(s) -2.53 -4.44 -0.07; W(s) -1.49 -6.96 0.16"}}, "run_times": ["a search for a fragment's poses with the learned potential PET-MAD (72 atoms): 353 s on 16 vCPUs (AMD EPYC).", "a search for a step's saddles with the learned potential PET-MAD (78 atoms): 3,125 s on 16 vCPUs (AMD EPYC).", "rev-vdW-DF2 search for a saddle and its ends in our DFT code, with the learned potential PET-MAD choosing the steps, 3 runs (78 atoms): 2,574 to 7,911 s each on 16 vCPUs (AMD EPYC, Intel Xeon).", "rev-vdW-DF2 relaxation of a slab in our DFT code (64 atoms): 78 s on 16 vCPUs (Intel Xeon).", "rev-vdW-DF2 single point on a slab in our DFT code, with a search for lower electronic states, 3 runs (64 to 78 atoms): 122 to 475 s each on 16 vCPUs (AMD EPYC, Intel Xeon).", "r²SCAN+rVV10 single point on a slab in our DFT code, with a search for lower electronic states, 2 runs (64 to 78 atoms): 151 to 769 s each on 16 vCPUs (AMD EPYC, Intel Xeon).", "optB88-vdW single point on a slab in our DFT code, with a search for lower electronic states, 2 runs (64 to 78 atoms): 45 to 147 s each on 16 vCPUs (AMD EPYC, Intel Xeon).", "RPBE single point on a slab in our DFT code, with a search for lower electronic states, 2 runs (64 to 78 atoms): 29 to 99 s each on 16 vCPUs (AMD EPYC, Intel Xeon).", "searches for saddles and their ends with a learned potential, and not DFT (78 atoms): 40 s on one shared H100.", "rev-vdW-DF2 relaxation of a held top in our DFT code, with the learned potential PET-MAD choosing the steps (78 atoms): 315 s on 16 vCPUs (Intel Xeon).", "rev-vdW-DF2 force constants of an adsorbate by finite differences in our DFT code, 3 runs (78 atoms): 844 to 1,780 s each on 16 vCPUs (AMD EPYC, Intel Xeon)."]}